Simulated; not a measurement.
{"formula": "Mg2InGa2", "space_group": "P4/mbm", "property": "orbital make-up of the electronic states", "method": {"name": "r²SCAN, with Löwdin's projections of the states", "program": "our DFT code", "known_error": "In our tests on 61 crystals, our DFT code and VASP agreed within 0.05 eV on a centre and 1 point on a share nine times in ten, but another choice of orbitals often changes a share by 10 to 60% of itself, and typically moves a centre by 0.1 eV, or by 0.3 for an early metal's d and 0.7 for a metal's p."}, "notes": ["Our DFT code projects the states on free atoms' orbitals, made orthogonal by Löwdin's method, and our own script averages over energy, so counts and shares are approximate.", "A shell's centre is the mean energy of the middle 80% of its filled states, over all its element's atoms, and its marks are the means around their 10% and 90% points. Its count includes its share of the bonds, so a formally empty shell has one too.", "Energies are from the Fermi level, and states are counted down to −17 eV. A shell may have gaps between its marks, so its centre is a mean and needn't be a level. Weight in a distant band can pull a mark far out, and the centre too.", "Densities of states are of both spins, and are converged to about 5%, except beside narrow peaks and in dips. Those at the Fermi level are averaged over about 0.1 eV, so beside a steep edge they take in its tail.", "The rest of the states lies in shells that aren't named, such as most elements' outer s, or in no orbital, as between the atoms. Most metals' empty p shells aren't projected on, so their neighbours' counts and shares take in part of that weight.", "These states are calculated without spin–orbit coupling, which would split In 5p."], "values": {"filled_shells": {"In 5s": {"electrons_per_atom": 1.4, "centre_eV": -4.97, "lower_mark_eV": -8.4, "upper_mark_eV": -1.2}, "In 5p": {"electrons_per_atom": 2.2, "centre_eV": -3.34, "lower_mark_eV": -7.7, "upper_mark_eV": -0.6}, "Ga 4s": {"electrons_per_atom": 1.4, "centre_eV": -6.14, "lower_mark_eV": -9.3, "upper_mark_eV": -1.6}, "Ga 4p": {"electrons_per_atom": 2.7, "centre_eV": -3.2, "lower_mark_eV": -7.4, "upper_mark_eV": -0.6}}, "states_at_the_fermi_level_per_eV_per_atom": 0.34, "mean_states_per_eV_per_atom_in_ranges_from_the_fermi_level": {"−1.5 to 0 eV": 0.36, "−0.3 to 0 eV": 0.34, "0 to 0.3 eV": 0.37, "0 to 1.5 eV": 0.35}, "shares_at_the_fermi_level_percent": {"Ga 4p": 47, "In 5p": 20, "Ga 4s": 11, "In 5s": 7, "the rest": 15}, "states_at_the_fermi_level_per_eV_per_atom_of_its_element": {"In 5s": 0.12, "In 5p": 0.35, "Ga 4s": 0.097, "Ga 4p": 0.4}}, "structure": {"cell": {"a": 7.964, "c": 3.18}, "sites": [["Mg", "4g", 0.1817, 0.6817, 0], ["In", "2b", 0, 0, 0.5], ["Ga", "4h", 0.3838, 0.8838, 0.5]], "relaxed_in": "r²SCAN", "starting_structure": "a calculated one from the Alexandria database"}, "ground_state": {"method": "r²SCAN", "program": "our DFT code", "energy_above_hull_meV_per_atom": 66, "magnetic_order": "none"}, "notes_on_the_results": {"notes": ["Within 1.5 eV of the Fermi level the density of states, per eV and atom and averaged over about 0.1 eV, is highest (0.43) at −0.75 eV. Within 1.5 eV of the Fermi level it is lowest (0.30) at +0.80 eV."]}, "run_times": {"this_property": ["Our DFT code, r²SCAN single point with density of states (10 atoms, 275 k-points, 1,701-point k-mesh for the density of states): 20 s on 16 vCPUs (AMD EPYC)."]}}